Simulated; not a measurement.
{"formula": "Y2InGa3", "space_group": "Fmmm", "property": "orbital make-up of the electronic states", "method": {"name": "r²SCAN, with Löwdin's projections of the states", "program": "our DFT code", "known_error": "In our tests on 61 crystals, our DFT code and VASP agreed within 0.05 eV on a centre and 1 point on a share nine times in ten, but another choice of orbitals often changes a share by 10 to 60% of itself, and typically moves a centre by 0.1 eV, or by 0.3 for an early metal's d and 0.7 for a metal's p."}, "notes": ["Our DFT code projects the states on free atoms' orbitals, made orthogonal by Löwdin's method, and our own script averages over energy, so counts and shares are approximate.", "A shell's centre is the mean energy of the middle 80% of its filled states, over all its element's atoms, and its marks are the means around their 10% and 90% points. Its count includes its share of the bonds, so a formally empty shell has one too.", "Energies are from the Fermi level, and states are counted down to −17 eV. A shell may have gaps between its marks, so its centre is a mean and needn't be a level. Weight in a distant band can pull a mark far out, and the centre too.", "Densities of states are of both spins, and are converged to about 5%, except beside narrow peaks and in dips. Those at the Fermi level are averaged over about 0.1 eV, so beside a steep edge they take in its tail.", "The rest of the states lies in shells that aren't named, such as most elements' outer s, or in no orbital, as between the atoms. Most metals' empty p shells aren't projected on, so their neighbours' counts and shares take in part of that weight.", "The d shell of Y is wide enough to take in part of the neighbours' states, so its weight in the filled states and at the Fermi level can be too high.", "These states are calculated without spin–orbit coupling, which would split In 5p."], "caution": "The crystal's structure or ground state is in some doubt; see the notes after the results.", "structure": {"cell": {"a": 8.347, "b": 8.604, "c": 14.906}, "sites": [["Y", "8f", 0.25, 0.25, 0.25], ["Y", "8g", 0.2478, 0, 0], ["In", "8i", 0, 0, 0.3336], ["Ga", "8i", 0, 0, 0.1617], ["Ga", "16m", 0, 0.2425, 0.0807]], "relaxed_in": "r²SCAN", "starting_structure": "a calculated one from the Alexandria database"}, "values": {"filled_shells": {"Y 4d": {"electrons_per_atom": 2.0, "centre_eV": -1.94, "lower_mark_eV": -6.7, "upper_mark_eV": -0.3}, "In 5s": {"electrons_per_atom": 0.9, "centre_eV": -6.69, "lower_mark_eV": -9.1, "upper_mark_eV": -3.2}, "In 5p": {"electrons_per_atom": 2.3, "centre_eV": -2.8, "lower_mark_eV": -7.4, "upper_mark_eV": -0.7}, "Ga 4s": {"electrons_per_atom": 1.0, "centre_eV": -7.25, "lower_mark_eV": -9.4, "upper_mark_eV": -3.5}, "Ga 4p": {"electrons_per_atom": 2.4, "centre_eV": -2.87, "lower_mark_eV": -7.2, "upper_mark_eV": -0.7}}, "states_at_the_fermi_level_per_eV_per_atom": 0.39, "mean_states_per_eV_per_atom_in_ranges_from_the_fermi_level": {"−1.5 to 0 eV": 0.54, "−0.3 to 0 eV": 0.39, "0 to 0.3 eV": 0.38, "0 to 1.5 eV": 0.26}, "shares_at_the_fermi_level_percent": {"Y 4d": 65, "Ga 4p": 23, "In 5p": 8, "Ga 4s": 2, "In 5s": 1, "the rest": 3}, "states_at_the_fermi_level_per_eV_per_atom_of_its_element": {"Y 4d": 0.76, "In 5s": 0.014, "In 5p": 0.18, "Ga 4s": 0.014, "Ga 4p": 0.18}}, "ground_state": {"method": "r²SCAN", "program": "our DFT code", "energy_above_hull_meV_per_atom": 65, "magnetic_order": "none"}, "notes_on_the_results": {"notes": ["Within 1.5 eV of the Fermi level the density of states, per eV and atom and averaged over about 0.1 eV, is highest (0.67) at −0.55 eV. Within 1.5 eV of the Fermi level it is lowest (0.094) at +1.20 eV.", "The remaining notes are on the crystal's structure and ground state.", "The crystal's relaxation moved far from the starting structure."]}, "run_times": {"this_property": ["Our DFT code, r²SCAN single point with density of states (12 atoms, 7×7×7 k-mesh, 12×12×12 k-mesh for the density of states): 48 s on 16 vCPUs (AMD EPYC)."]}}